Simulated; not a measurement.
{"formula": "ThP2N4", "space_group": "C2", "property": "relaxed structure and formation energy", "method": {"name": "r²SCAN", "program": "our DFT code", "known_error": "On compounds other than oxides and halides in our tests, it missed measured formation enthalpies by 0.06 eV per atom and volumes by 1.6% on average. Its competing phases and elements may have used any of our builds. Put on one zero, their energies agreed within 0.13 meV per atom in nine of ten, but about one magnetic run in fifty ended in another state."}, "notes": ["A learned potential took the relaxation's first steps, and DFT finished it. No distortion of lower symmetry was looked for, except any that an order of spins or orbitals brings, so the crystal may be unstable against one.", "The values with spin–orbit coupling rest on a further run, with no atom moved. All the others leave it out. In our tests on ThN and ThTe, the coupling raised the formation energy by 0.01 eV per atom in our DFT code, but by 0.06 and 0.03 in VASP.", "The hull is built from a list of measured and predicted phases of these elements, in the same method. Most of those were relaxed by a learned potential and then loosely by DFT, which in a few left the potential's cell as it was.", "In our tests the cohesive energies of Th to Cm missed by up to 1 eV per atom.", "A label such as Th1 counts that element's sites, in the structure's order.", "The formation energy is relative to fcc Th, black P (measured enthalpies usually start from red P or else from white P, which lies higher) and N₂ molecules.", "Our list of phases has no other structure of this formula, so none was compared.", "Thorium has no stable isotope, so this crystal is radioactive.", "The gap in r²SCAN is typically 20 to 30% too narrow, by our tests."], "structure": {"cell": {"a": 8.86, "b": 6.096, "c": 7.423, "beta": 121.46}, "sites": [["Th", "2a", 0, 0, 0], ["Th", "2b", 0, 0.2582, 0.5], ["P", "4c", 0.0937, 0.6694, 0.3947], ["P", "4c", 0.2437, 0.392, 0.1978], ["N", "4c", 0.0338, 0.9025, 0.7007], ["N", "4c", 0.1504, 0.3032, 0.9668], ["N", "4c", 0.1901, 0.6456, 0.2482], ["N", "4c", 0.2244, 0.2297, 0.3668]], "relaxed_in": "r²SCAN", "before_relaxation": {"source": "a calculated one from the Alexandria database", "space_group": "C2", "cell": {"a": 8.895, "b": 6.12, "c": 7.446, "beta": 121.39}, "sites": [["Th", "2a", 0, 0, 0], ["Th", "2b", 0, 0.2548, 0.5], ["P", "4c", 0.0936, 0.6671, 0.395], ["P", "4c", 0.2433, 0.3909, 0.1974], ["N", "4c", 0.034, 0.9011, 0.7011], ["N", "4c", 0.1499, 0.3011, 0.9659], ["N", "4c", 0.1904, 0.6452, 0.2479], ["N", "4c", 0.2235, 0.2292, 0.3672]]}}, "values": {"formation_energy_eV_per_atom": -0.95, "energy_above_hull_meV_per_atom": 232, "cohesive_energy_eV_per_atom": 5.5, "band_gap_eV": 2.31, "gap_is_direct": false, "least_direct_gap_eV": 2.49, "density_g_per_cm3": 6.8, "volume_Å3_per_atom": 12.22, "magnetic_order": "none", "formation_energy_with_spin_orbit_eV_per_atom": -0.949, "band_gap_with_spin_orbit_eV": 2.32, "least_direct_gap_with_spin_orbit_eV": 2.47, "dimensions_of_bonding": 3, "is_polar": true, "nearest_neighbours_Å": {"P–N": 1.56, "Th–N": 2.37}, "neighbours": {"Th1": "10 N (4 at 2.37 to 2.46, 4 at 2.77 and 2 at 3.21 Å)", "Th2": "8 N (6 at 2.48 to 2.65 and 2 at 3.01 Å) and 2 P at 2.87 Å [2 more P at 3.14 Å]", "P1": "3 N (2 at 1.70 and 1 at 1.72 Å) and 1 Th at 2.87 Å", "P2": "4 N at 1.56 to 1.72 Å", "N1, N3 and N4": "2 P at 1.68 to 1.72 Å (120 to 121° apart) and 2 Th at 2.46 to 2.77 Å", "N2": "1 P at 1.56 Å and 3 Th (1 at 2.37, 1 at 3.01 and 1 at 3.21 Å)"}, "lowest_mixture_of_other_formulas": [{"formula": "ThPN3", "space_group": "Cmcm", "share_of_atoms": 0.714, "formation_energy_eV_per_atom": -1.52, "structure_is_by_analogy": true}, {"formula": "P3N5", "space_group": "C2/c", "share_of_atoms": 0.229, "formation_energy_eV_per_atom": -0.421, "structure_is_from": "the Materials Project"}, {"formula": "P", "share_of_atoms": 0.057}], "energy_above_that_mixture_meV_per_atom": 232}, "notes_on_the_results": {"notes": ["Through its 10 N, Th1 shares faces with 2 Th, edges with 2 Th and 6 P, and corners with 4 Th and 4 P. Through its 8 N, Th2 shares faces with 2 Th, edges with 2 Th and 4 P, and corners with 6 P. Through its 3 N, P1 shares edges with 2 Th, and corners with 2 Th and 3 P (P–N–P 120 to 121°). Through its 4 N, P2 shares edges with 3 Th, and corners with 3 Th and 3 P (P–N–P 120 to 121°).", "The relaxed crystal is itself among the listed phases, one from Alexandria.", "No moments survive from a start with parallel spins.", "The band gap is indirect, from the zone-boundary point k = (1, 0, 0) to the zone-boundary point k = (1, 0, −0.5). The least direct gap lies at a point near k = (0.89, 0.13, −0.09). Here k is in the reciprocal axes of the conventional cell."]}, "run_times": {"relaxation_and_ground_state": ["The learned potential PET-MAD, first guess at the structure, which DFT may not use (14 atoms): 17 s on 4 vCPUs (AMD EPYC).", "Our DFT code, r²SCAN single point (14 atoms, 60 k-points, spin-polarised): 9 s on 16 vCPUs (AMD EPYC).", "Our DFT code, r²SCAN single point, 2 runs (14 atoms): 9 s (45 k-points) and 37 s (245 k-points) on 4 vCPUs (Intel Xeon).", "Our DFT code, r²SCAN relaxation (14 atoms, 60 k-points, 9 steps): 20 s on 4 vCPUs (Intel Xeon Platinum 8488C).", "Our DFT code, r²SCAN single point with band energies, 3 runs (14 atoms, 60 k-points): from 11 s (bands at 15 k-points) to 29 s (bands at 35 k-points) on 4 vCPUs, summing to 57 s.", "Our DFT code, r²SCAN+SOC single point with band energies (14 atoms, 45 k-points, bands at 12 k-points): 28 s on 4 vCPUs (Intel Xeon 6975P-C).", "Together these used 14 vCPU-minutes."]}}